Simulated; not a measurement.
{"formula": "YScS3", "space_group": "Pnma", "property": "electric field gradients and quadrupole couplings", "method": {"name": "r²SCAN", "program": "dft", "known_error": "In our tests on 74 crystals, 83 quadrupole couplings of various elements lay typically 10% from the measured ones, and within 25% four times in five, though small ones can be far off."}, "notes": ["The gradients are for atoms at rest. Vzz is the tensor's principal value of largest size. A coupling is the size of eQVzz/h, for the isotope's tabulated quadrupole moment Q (Stone, IAEA, INDC(NDS)-0833, 2021). A site's number counts its element's sites in the structure's order.", "The remaining notes are on the crystal's structure and ground state.", "The gap in r²SCAN is typically 20 to 30% too narrow, by our tests."], "values": {"sites": {"Y": {"Vzz_1e21_V_per_m2": -7.17, "asymmetry": 0.64}, "Sc": {"Vzz_1e21_V_per_m2": -1.39, "asymmetry": 0.69, "Vzz_axis": "at 13° to its shortest bond (to S)", "isotope": "45Sc", "quadrupole_coupling_size_MHz": 7.39, "highest_NQR_line_MHz": 1.5}, "S1": {"Vzz_1e21_V_per_m2": -2.28, "asymmetry": 0.28, "isotope": "33S", "quadrupole_coupling_size_MHz": 3.82, "highest_NQR_line_MHz": 1.94}, "S2": {"Vzz_1e21_V_per_m2": -2.83, "asymmetry": 0.43, "isotope": "33S", "quadrupole_coupling_size_MHz": 4.74, "highest_NQR_line_MHz": 2.44}}}, "structure": {"cell": {"a": 7.006, "b": 9.522, "c": 6.385}, "sites": [["Y", "4c", 0.0998, 0.25, 0.4601], ["Sc", "4a", 0, 0, 0], ["S", "4c", 0.4518, 0.25, 0.6435], ["S", "8d", 0.1849, 0.5708, 0.6768]], "relaxed_in": "r²SCAN", "starting_structure": "a calculated one from the Materials Project"}, "ground_state": {"method": "r²SCAN", "program": "dft", "energy_above_hull_meV_per_atom": 11, "magnetic_order": "none"}, "run_times": {"this_property": ["r²SCAN single point with electric field gradients (20 atoms, 96 k-points): 14 s on 4 vCPUs (AMD EPYC)."]}}